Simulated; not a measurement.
{"formula": "Ti3Co2Al", "space_group": "P4/mmm", "property": "optical response and colour of a metal", "method": {"name": "r²SCAN", "program": "dft", "known_error": "In our tests on 21 metals, its reflectance near 633 nm missed the measured one by 4 percentage points in the median, but by 19 to 28 in copper, TiN and AuAl₂, and in an earlier test by 38 in VN."}, "notes": ["The spectrum is that of independent particles, without local fields or spin–orbit coupling. The free electrons' damping isn't calculated, but taken as 0.1 eV. The transitions between bands are smeared by 0.1 eV, and their lifetimes, which would smooth peaks and dips, are left out.", "A reflectance is a flat surface's at normal incidence, and the colour is that of its mirror reflection in daylight. They and ε are means over polarisations. The film is free-standing and has that mean ε, and the sunlight is AM1.5G. The sphere is far smaller than the wavelength, and a value for a range is a mean over photon energy.", "These are the figures of the magnetic order that is given, and can change much with that order. The plasma energy and colour can be far off if the moments are false.", "The lowest plasmon is taken as the first energy at which ε₁ rises through zero with an ε₂ under 2, or under 5 if that zero is sharp. The strongest peak of energy loss can lie far higher. Over 8 eV ε₁ often grazes zero, so the plasmon can be many eV wide, and another zero could have counted. Its energy hasn't been tested against measurement.", "The remaining notes are on the crystal's structure and ground state.", "r²SCAN puts the magnetic metals Cr, Fe and Co too low in energy beside many of their compounds, so one that has been made can seem unstable, most of all where that element is among its competing phases.", "r²SCAN can give a metal moments that are too large, or that the real one lacks, and can choose the wrong order."], "structure": {"cell": {"a": 3.014, "c": 9.426}, "sites": [["Ti", "1a", 0, 0, 0], ["Ti", "2g", 0, 0, 0.313], ["Co", "2h", 0.5, 0.5, 0.1585], ["Al", "1d", 0.5, 0.5, 0.5]], "relaxed_in": "r²SCAN", "starting_structure": "a guess, made by putting other elements into a known structure and scaling its cell"}, "values": {"unscreened_plasma_energy_of_free_electrons_eV": 2.73, "least_unscreened_plasma_energy_over_polarisations_eV": 2.49, "polarisation_of_plasmon_and_onset": "across c", "lowest_plasmon_eV": 15.92, "interband_onset_eV": null, "reflectance_percent": {"450 nm": 52, "550 nm": 51, "633 nm": 51, "650 nm": 51}, "permittivity_at_633_nm": {"ε1": 9.0, "ε2": 22}, "interband_ε2": {"0.5 eV": 50, "0.75 eV": 39, "1 eV": 29, "1.25 eV": 25, "1.5 eV": 21, "2 eV": 22, "3 eV": 22, "5 eV": 7.6}, "colour_CIELAB": {"L*": 77, "a*": 0, "b*": -1, "C*": 1}, "sunlight_absorbed_by_an_opaque_piece_percent": 46, "daylight_through_a_10_nm_film_percent": 19, "width_of_hyperbolic_range_eV": 0.0, "absorption_of_a_small_sphere_in_water_um2_per_um3": {"400 to 700 nm": 10, "700 to 1350 nm": 4.7}, "mean_interband_ε2_from_800_to_2500_nm": 31}, "ground_state": {"method": "r²SCAN", "program": "dft", "energy_above_hull_meV_per_atom": 48, "magnetic_order": "ferromagnetic"}, "notes_on_the_results": {"notes": ["The free electrons' plasma energy is 2.73 eV (2.8 across c and 2.5 along c). The plasmon is given for light polarised across c, where the crystal conducts best. That polarisation's ε₁ first rises through zero at 0.85 eV, but with an ε₂ of 30 that is too damped to count as a plasmon. The lowest zero that is sharp, or has little loss, is the plasmon at 15.92 eV.", "For light polarised across c, the ε₂ of the transitions between bands is already over 1 at 0.3 eV, the lowest energy that is looked at, so no onset is given. A clear window, in which it stays under 1 just above the plasmon, is looked for only where the plasmon lies under 5 eV.", "The absorption of a small sphere of it in water has no strong, clear peak between 0.5 and 5 eV, but rises to 70 μm² per μm³ by 5 eV. The sphere's plasmon needs ε₁ near −3.5 and a small ε₂.", "From 0.34 eV to 0.85 eV, ε₁ is negative for one polarisation and positive for another, and that is the widest of several such stretches. But to count as hyperbolic it has to be larger in size than ε₂ in both, and no such range is 0.05 eV wide. Within that stretch it comes nearest at 0.46 eV, where ε is −17 + 64i across c and 14 + 54i along c."]}, "run_times": {"this_property": ["r²SCAN single point with independent-particle optics (6 atoms, 1,024 k-points, 92 bands, k·p interpolation between the k-points, spin-polarised): 1.9 min on 4 vCPUs (AMD EPYC)."]}}